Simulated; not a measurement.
{"formula": "Mg3NiPd2", "space_group": "P4/mmm", "property": "electric field gradients and quadrupole couplings", "method": {"name": "r²SCAN", "program": "our DFT code", "known_error": "In our tests on 74 crystals, none a known magnet or with a U, 83 quadrupole couplings lay typically 10% from the measured ones, but small ones can be far off, and in four salts with nearly degenerate d orbitals Fe's Mössbauer splittings were mostly 1.6 to 3 times too large."}, "notes": ["The gradients are for atoms at rest. Vzz is the tensor's principal value of largest size. A coupling is the size of eQVzz/h, for the isotope's tabulated quadrupole moment Q (Stone, IAEA, INDC(NDS)-0833, 2021). A site's number counts its element's sites in the structure's order.", "The gradient at Pd is what is left of large parts that cancel. In our repeats of gradients over 0.3 × 10²¹ V/m² that passed our other checks, our DFT code's and VASP's sizes differed by over a quarter at 3 of 36 sites of Pd and 12 of 55 of Pt.", "The gradient at Ni is less sure than the known error says. In our repeats of gradients over 0.3 × 10²¹ V/m² that passed our other checks, our DFT code's and VASP's sizes differed by over a quarter at 17 of 48 sites of Ni and 12 of 44 of Ir, against 4% of all others.", "The gradients are those of the magnetic state, whose order, uneven filling of the orbitals or slight distortion can give a site a gradient or an asymmetry that the structure's symmetry forbids. Where it makes a site's atoms differ, the largest is given. An NQR line leaves out the hyperfine field of that order, which would split it."], "caution": "Some of these results are doubtful; see the notes after them.", "structure": {"cell": {"a": 3.067, "c": 9.599}, "sites": [["Mg", "1a", 0, 0, 0], ["Mg", "2g", 0, 0, 0.3432], ["Ni", "1d", 0.5, 0.5, 0.5], ["Pd", "2h", 0.5, 0.5, 0.1718]], "relaxed_in": "r²SCAN", "starting_structure": "a calculated one from the Alexandria database"}, "values": {"sites": {"Mg1": {"Vzz_1e21_V_per_m2": -0.24, "asymmetry": 0.0, "Vzz_axis": "along c", "isotope": "25Mg", "quadrupole_coupling_size_MHz": 1.15, "highest_NQR_line_MHz": 0.345}, "Mg2": {"Vzz_1e21_V_per_m2": -0.18, "asymmetry": 0.0, "Vzz_axis": "along c", "isotope": "25Mg", "quadrupole_coupling_size_MHz": 0.864, "highest_NQR_line_MHz": 0.259}, "Ni": {"Vzz_1e21_V_per_m2": -1.12, "asymmetry": 0.0, "isotope": "61Ni", "quadrupole_coupling_size_MHz": 4.37, "highest_NQR_line_MHz": 2.19}, "Pd": {"Vzz_1e21_V_per_m2": 1.56, "asymmetry": 0.0, "isotope": "105Pd", "quadrupole_coupling_size_MHz": 24.9, "highest_NQR_line_MHz": 7.46}}}, "ground_state": {"method": "r²SCAN", "program": "our DFT code", "energy_above_hull_meV_per_atom": 31, "magnetic_order": "ferromagnetic", "kind_of_order_is_decided_in_this_method": false}, "notes_on_the_results": {"notes": ["At Ni and Pd, a coarser mesh of k-points may change the gradient by up to a quarter, or by 0.04 × 10²¹ V/m² where it is small.", "The remaining notes are on the crystal's structure and ground state.", "The magnetic order is undecided, since the lowest states are too close to rank with confidence. DFT often gives a metal weak moments that the real one lacks, so this one's may not be real."]}, "run_times": {"this_property": ["Our DFT code, r²SCAN single point with electric field gradients, 2 runs (6 atoms, spin-polarised): 28 s (2,048 k-points) and 47 s (4,332 k-points) on 16 vCPUs (AMD EPYC)."]}}